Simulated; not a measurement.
{"formula": "CsNbOCl4", "space_group": "C2", "property": "refractive index and optical absorption", "method": {"name": "r²SCAN+rVV10 by independent particles, moved to HSE06's gap, without excitons, local fields, phonons or spin–orbit coupling", "program": "dft", "known_error": "In our tests on 54 crystals with direct gaps over 1.2 eV, it missed the refractive index measured below the gap by 3% on average, while Abbe numbers were about a quarter too high, and absorption near the edge was often only half the measured."}, "notes": ["The onsets share the error of HSE06's gap. In our tests on 25 oxides of early transition metals to which it gave 2 to 4 eV, HSE06 missed the measured gap, mostly an edge of absorption, by 0.4 eV on average, and was usually too wide.", "The remaining notes are on the crystal's structure and ground state.", "The gap of a halide in r²SCAN+rVV10 is typically 25 to 35% too narrow, by our tests."], "caution": "The crystal's structure or ground state is in some doubt; see the notes after the results.", "values": {"refractive_index_at_long_wavelengths": 1.93, "electronic_permittivity": 3.72, "refractive_index_at_589_nm": 2.0, "refractive_index_at_589_nm_by_polarisation": {"along b": 1.91, "at 43° from c": 2.02, "at 21° from a": 2.06}, "birefringence_at_long_wavelengths": 0.108, "birefringence_at_589_nm": 0.148, "abbe_number": 18, "onset_of_direct_absorption_at_1_per_μm_eV": 3.85, "onset_above_band_gap_eV": 0.13, "onset_of_direct_absorption_at_10_per_μm_eV": 3.9, "direct_absorption_at_589_nm_per_μm": 0, "efficiency_of_an_ideal_solar_cell_0.5_μm_thick_by_direct_absorption_percent": 0.2}, "structure": {"cell": {"a": 12.009, "b": 4.061, "c": 7.971, "beta": 111.18}, "sites": [["Cs", "2a", 0, 0, 0], ["Nb", "2b", 0, 0.5691, 0.5], ["O", "2b", 0, 0.9997, 0.5], ["Cl", "4c", 0.1422, 0.4923, 0.3593], ["Cl", "4c", 0.1562, 0.4958, 0.7903]], "relaxed_in": "r²SCAN+rVV10", "starting_structure": "a calculated one, made by putting other elements into a structure from the Materials Project or the Crystallography Open Database and relaxing it with the learned potential PET-OMat"}, "ground_state": {"method": "r²SCAN+rVV10", "program": "dft", "energy_above_hull_meV_per_atom": 15, "magnetic_order": "none"}, "notes_on_the_results": {"notes": ["Every transition is moved up by 0.86 eV, which makes the least direct gap 3.85 eV, as in HSE06. The band gap in HSE06 is 3.72 eV, and without phonons nothing is absorbed between the two.", "The transition across r²SCAN+rVV10's least direct gap, at Γ, is weak: its Kane energy 2|p|²/m is 0.75 eV, as a mean over polarisations. The first transition at that point whose mean Kane energy is 1 eV or more lies 0.98 eV higher. But absorption is strong just above that gap, so the transition across the least direct gap doesn't describe the edge.", "Some polarisation reaches 1 per μm at 3.85 eV, and at 4.05 eV all of them do, a spread of 0.20 eV. The first polarisation lies at 10° from a and the last along b, 90° apart.", "Up to 11 eV, the mean ε₂, smoothed by 0.1 eV, has 5 peaks, of which the lowest in energy and the most prominent are 3.0 at 4.0 eV, 3.1 at 4.8 eV, 3.7 at 8.1 eV and 3.2 at 9.9 eV.", "The remaining notes are on the crystal's structure and ground state.", "The crystal's strongest bonds, judged by their lengths, formed layers before its relaxation, and now form a three-dimensional network.", "Another structure of this formula, one built by analogy with a form of TlNbOCl₄, in space group Pbca, lies 9 meV per atom below the crystal."]}, "run_times": {"this_property": ["HSE06 single point with band energies (7 atoms, 60 k-points, bands at 5 k-points): 18 s on 16 vCPUs (Intel Xeon).", "r²SCAN+rVV10 single point with independent-particle optics (7 atoms, 108 k-points, 67 bands, k·p interpolation between the k-points): 26 s on 4 vCPUs (AMD EPYC).", "r²SCAN+rVV10 single point with independent-particle optics (7 atoms, 108 k-points, 1 k-point for the optics, 20 empty bands): 20 s on 4 vCPUs (AMD EPYC).", "Together these used 7.9 vCPU-minutes."]}}